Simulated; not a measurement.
{"formula": "Pd7Bi2Te2", "space_group": "C2/m", "property": "optical response and colour of a metal", "method": {"name": "r²SCAN", "program": "dft", "known_error": "In our tests on 21 metals, its reflectance near 633 nm missed the measured one by 4 percentage points in the median, but by 19 to 28 in copper, TiN and AuAl₂, and in an earlier test by 38 in VN."}, "notes": ["The spectrum is that of independent particles, without local fields or spin–orbit coupling. The free electrons' damping isn't calculated, but taken as 0.1 eV. The transitions between bands are smeared by 0.1 eV, and their lifetimes, which would smooth peaks and dips, are left out.", "A reflectance is a flat surface's at normal incidence, and the colour is that of its mirror reflection in daylight. They and ε are means over polarisations. The film is free-standing and has that mean ε, and the sunlight is AM1.5G. The sphere is far smaller than the wavelength, and a value for a range is a mean over photon energy.", "The lowest plasmon is taken as the first energy at which ε₁ rises through zero with an ε₂ under 2, or under 5 if that zero is sharp. The strongest peak of energy loss can lie far higher. Over 8 eV ε₁ often grazes zero, so the plasmon can be many eV wide, and another zero could have counted. Its energy hasn't been tested against measurement."], "values": {"unscreened_plasma_energy_of_free_electrons_eV": 3.6, "least_unscreened_plasma_energy_over_polarisations_eV": 3.23, "polarisation_of_plasmon_and_onset": "in the direction in which the crystal conducts best", "lowest_plasmon_eV": 14.58, "interband_onset_eV": null, "reflectance_percent": {"450 nm": 48, "550 nm": 52, "633 nm": 54, "650 nm": 54}, "permittivity_at_633_nm": {"ε1": -1.2, "ε2": 19}, "interband_ε2": {"0.5 eV": 65, "0.75 eV": 51, "1 eV": 36, "1.25 eV": 28, "1.5 eV": 23, "2 eV": 18, "3 eV": 12, "5 eV": 6.7}, "plasmonic_quality_−ε1/ε2_at_633_nm": 0.07, "colour_CIELAB": {"L*": 77, "a*": 0, "b*": 4, "C*": 4}, "sunlight_absorbed_by_an_opaque_piece_percent": 42, "daylight_through_a_10_nm_film_percent": 26, "width_of_hyperbolic_range_eV": 0.0, "absorption_of_a_small_sphere_in_water_um2_per_um3": {"400 to 700 nm": 17, "700 to 1350 nm": 5.7}, "mean_interband_ε2_from_800_to_2500_nm": 39}, "structure": {"cell": {"a": 9.452, "b": 9.659, "c": 5.193, "beta": 112.9}, "sites": [["Pd", "2a", 0, 0, 0], ["Pd", "4i", 0.3343, 0, 0.4984], ["Pd", "8j", 0.1678, 0.2466, 0.1787], ["Bi", "4h", 0, 0.2515, 0.5], ["Te", "4i", 0.2664, 0, 0.9605]], "relaxed_in": "r²SCAN", "starting_structure": "a calculated one from the Alexandria database"}, "ground_state": {"method": "r²SCAN", "program": "dft", "energy_above_hull_meV_per_atom": 70, "magnetic_order": "none"}, "notes_on_the_results": {"notes": ["The free electrons' plasma energy is 3.60 eV (3.9 along b, 3.6 at 16° from c and 3.2 at 39° from a). The plasmon is given for light polarised in the direction in which the crystal conducts best. That polarisation's ε₁ first rises through zero at 1.60 eV, but with an ε₂ of 17 that is too damped to count as a plasmon. The lowest zero that is sharp, or has little loss, is the plasmon at 14.58 eV.", "For light polarised in the direction in which the crystal conducts best, the ε₂ of the transitions between bands is already over 1 at 0.3 eV, the lowest energy that is looked at, so no onset is given. A clear window, in which it stays under 1 just above the plasmon, is looked for only where the plasmon lies under 5 eV.", "At 633 nm, by axis, ε is −3.9 + 20i at 27° from a, −1.7 + 18i at 50° from c and 1.9 + 19i along b. Depending on the polarisation, the reflectance runs from 51 to 57%, a contrast of 6 points.", "The absorption of a small sphere of it in water has no strong, clear peak between 0.5 and 5 eV, but rises to 71 μm² per μm³ by 5 eV. The sphere's plasmon needs ε₁ near −3.5 and a small ε₂.", "From 2.83 eV to 3.59 eV, ε₁ is negative for one polarisation and positive for another, and that is the widest of several such stretches. But to count as hyperbolic it has to be larger in size than ε₂ in both, and no such range is 0.05 eV wide. Within that stretch it comes nearest at 3.28 eV, where ε is −2.9 + 13i at 33° from a and 0.54 + 10i at 56° from c."]}, "run_times": {"this_property": ["r²SCAN single point with independent-particle optics (11 atoms, 288 k-points, 194 bands, k·p interpolation between the k-points): 84 s on 16 vCPUs (AMD EPYC)."]}}